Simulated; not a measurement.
{"formula": "Sr4Ag3Au", "space_group": "Pmm2", "property": "Mössbauer parameters", "of": {"nucleus": "197Au"}, "method": {"name": "r²SCAN", "program": "dft", "known_error": "Those of linear gold(I) were 11 to 38% too small, and those of square-planar gold(III) up to 1.9 mm/s off, most of all where the measured one is near zero."}, "notes": ["Spin–orbit coupling is left out, which can move the gradients at and beside Au. In our tests it moved some heavy elements' by next to nothing, and Bi's in Bi₂Se₃ by over half.", "The line was fitted to shifts from −1.47 to +2.45 mm/s, so one outside that range may be further off."], "values": {"sites": {"Au": {"isomer_shift_mm_per_s": null, "quadrupole_splitting_mm_per_s": 1.35, "Vzz_1e21_V_per_m2": 11.7, "asymmetry": 0.74, "Vzz_axis": "along a"}}}, "structure": {"cell": {"a": 4.402, "b": 4.756, "c": 11.859}, "sites": [["Sr", "1a", 0, 0, 0], ["Sr", "1b", 0, 0.5, 0.273], ["Sr", "1c", 0.5, 0, 0.4985], ["Sr", "1d", 0.5, 0.5, 0.7835], ["Ag", "1a", 0, 0, 0.7085], ["Ag", "1b", 0, 0.5, 0.5708], ["Ag", "1c", 0.5, 0, 0.208], ["Au", "1d", 0.5, 0.5, 0.0649]], "relaxed_in": "r²SCAN", "starting_structure": "a calculated one from the Open Quantum Materials Database"}, "ground_state": {"method": "r²SCAN", "program": "dft", "energy_above_hull_meV_per_atom": 1, "magnetic_order": "none"}, "notes_on_the_results": {"notes": ["The parameters are for atoms at rest. Velocities are for the γ ray of 77.3 keV. The splitting has the sign of eQVzz, for the ground level's tabulated quadrupole moment Q of +547 mb (Stone, IAEA, INDC(NDS)-0833, 2021).", "At Au the isomer shift comes out as +6.41 mm/s.", "By Löwdin's projections in the DFT code, Au's d orbitals hold 9.72 electrons, and dxy + dx²−y² − (dxz + dyz)/2 − dz² is 0.00, with z along the axis of Vzz. These counts move charge from anions to cations, so they compare only between sites with like neighbours, and to about 0.03 electron. A positive imbalance makes Vzz more positive, but uneven p orbitals, which aren't counted, often outweigh it.", "The isomer shift is against a source in Pt, from the density at the nucleus by a straight line that is fitted to the measured shifts of 12 sites. It misses those by nearly a fifth of their range, so the shift isn't given as a value."]}, "run_times": {"this_property": ["r²SCAN single point with electric field gradients (8 atoms, 1,560 k-points): 4.1 min on 4 vCPUs (Intel Xeon).", "r²SCAN single point with electric field gradients on a coarser k-mesh as a check (8 atoms, 792 k-points): 2.7 min on 4 vCPUs (Intel Xeon).", "r²SCAN single point (8 atoms, 336 k-points): 57 s on 4 vCPUs (AMD EPYC).", "Together these used 31 vCPU-minutes."]}}